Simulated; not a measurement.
{"formula": "K2SiSe3", "space_group": "C2/m", "property": "relaxed structure and formation energy", "method": {"name": "r²SCAN+rVV10", "program": "dft"}, "notes": ["A learned potential took the relaxation's first steps, and DFT finished it. No distortion of lower symmetry was looked for, except any that an order of spins or orbitals brings, so the crystal may be unstable against one.", "The hull is built from a list of measured and predicted phases of these elements, in the same method. Most of those were relaxed by a learned potential and then loosely by DFT, which in a few left the potential's cell as it was.", "A label such as K1 counts that element's sites, in the structure's order.", "The formation energy is relative to bcc K, diamond Si and trigonal Se.", "The gap in r²SCAN+rVV10 is typically 20 to 30% too narrow, by our tests."], "caution": "Some of these results are doubtful; see the notes after them.", "structure": {"cell": {"a": 13.342, "b": 6.889, "c": 9.555, "beta": 124.6}, "sites": [["K", "4i", 0.0866, 0, 0.3713], ["K", "4i", 0.3123, 0, 0.1846], ["Si", "4i", 0.3794, 0, 0.8148], ["Se", "4g", 0, 0.2486, 0], ["Se", "4i", 0.1986, 0, 0.7755], ["Se", "4i", 0.3854, 0, 0.5874]], "relaxed_in": "r²SCAN+rVV10", "before_relaxation": {"source": "a calculated one, made by putting other elements into a structure from the Materials Project or the Crystallography Open Database and relaxing it with the learned potential PET-OMat", "space_group": "C2/m", "cell": {"a": 13.775, "b": 7.041, "c": 9.885, "beta": 125.06}, "sites": [["K", "4i", 0.0896, 0, 0.3776], ["K", "4i", 0.3171, 0, 0.1843], ["Si", "4i", 0.3813, 0, 0.8195], ["Se", "4g", 0, 0.2507, 0], ["Se", "4i", 0.2031, 0, 0.7789], ["Se", "4i", 0.385, 0, 0.5957]]}}, "values": {"formation_energy_eV_per_atom": -1.127, "energy_above_hull_meV_per_atom": 0, "cohesive_energy_eV_per_atom": 3.59, "band_gap_eV": 2.19, "gap_is_direct": false, "least_direct_gap_eV": 2.32, "density_g_per_cm3": 3.15, "volume_Å3_per_atom": 30.12, "magnetic_order": "none", "dimensions_of_bonding": 3, "is_polar": false, "nearest_neighbours_Å": {"Si–Se": 2.22, "K–Se": 3.22}, "neighbours": {"K1": "7 Se at 3.22 to 3.49 Å", "K2": "7 Se at 3.29 to 3.88 Å [2 more Se at 4.17 Å]", "Si": "4 Se (2 at 2.22 and 2 at 2.34 Å) [SiSe₄ tetrahedron, angles 95 to 118°]", "Se1": "2 Si at 2.34 Å (85° apart) and 4 K (2 at 3.49 and 2 at 3.88 Å)", "Se2": "1 Si at 2.22 Å and 5 K at 3.22 to 3.48 Å", "Se3": "1 Si at 2.22 Å and 5 K at 3.29 to 3.46 Å"}, "shortest_distances_of_other_pairs_Å": {"Si–Si": 3.15, "K–Si": 3.8}, "lowest_mixture_of_other_formulas": [{"formula": "K4SiSe4", "space_group": "P-43n", "share_of_atoms": 0.5, "formation_energy_eV_per_atom": -1.272, "structure_is_by_analogy": true}, {"formula": "K2Si2Se5", "space_group": "P2_1/c", "share_of_atoms": 0.5, "formation_energy_eV_per_atom": -0.95, "structure_is_by_analogy": true}], "energy_above_that_mixture_meV_per_atom": -16}, "notes_on_the_results": {"notes": ["Through its 4 Se, Si shares an edge with 1 Si. That count leaves out K.", "Another structure of this formula, one built by analogy with a form of K₂GeSe₃, in space group P-1, lies 2 meV per atom below the crystal, which counts as a tie, and has nearly the same volume.", "No moments survive from a start with parallel spins.", "The band gap is indirect, from Γ to the zone-boundary point k = (1, 0, −0.5). The least direct gap lies at the zone-boundary point k = (1, 0, −0.5). Here k is in the reciprocal axes of the conventional cell."], "on_the_method": {"known_error": "On compounds with a large volume per atom in our tests, it missed measured formation enthalpies by 0.06 eV per atom and volumes by 1.7% on average. Its competing phases and elements may have used any of our builds. Put on one zero, their energies agreed within 0.13 meV per atom in nine of ten, but about one magnetic run in fifty ended in another state."}}, "run_times": {"relaxation_and_ground_state": ["The learned potential PET-MAD, first guess at the structure, which DFT may not use (12 atoms): 9 s on 4 vCPUs (AMD EPYC).", "r²SCAN+rVV10 single point, 2 runs (12 atoms): 24 s (30 k-points, spin-polarised) and 25 s (108 k-points) on 4 vCPUs (Intel Xeon).", "r²SCAN+rVV10 relaxation (12 atoms, 30 k-points, 6 steps): 14 s on 4 vCPUs (Intel Xeon 6975P-C).", "r²SCAN+rVV10 single point with band energies, 2 runs (12 atoms, 30 k-points): 14 s (bands at 11 k-points) and 26 s (bands at 62 k-points) on 4 vCPUs (Intel Xeon).", "Together these used 7.5 vCPU-minutes."]}}